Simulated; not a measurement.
{"formula": "C13H10BrNO2", "space_group": "P-1", "property": "relaxed structure and formation energy", "method": {"name": "r²SCAN+rVV10", "program": "dft", "known_error": "On molecular and organic crystals with hydrogen in our tests, none with a Hubbard U, it put 14 formation energies 0.1 eV per atom below their measured enthalpies, and made volumes 5% too small, on average. Its competing phases and elements may have used any of our builds. Put on one zero, their energies agreed within 0.13 meV per atom in nine of ten, but about one magnetic run in fifty ended in another state."}, "notes": ["The hull is built from a list of measured and predicted phases of these elements, in the same method. Most of those were relaxed by a learned potential and then loosely by DFT, which in a few left the potential's cell as it was.", "The formation energy leaves out zero-point energy, which matters with so much hydrogen.", "The cohesive energy is relative to free atoms, and not to free molecules.", "An organic compound can lie far above the hull and still keep, since its bonds change only over high barriers.", "The groups are judged by their atoms' distances, and leave out bonds to metals.", "A label such as C1 counts that element's sites, in the structure's order.", "The formation energy is relative to graphite, H₂ molecules, O₂ molecules, N₂ molecules and solid Br₂.", "Our list of phases has no other structure of this formula, so none was compared.", "In a crystal of molecules, the gap in r²SCAN+rVV10 was typically 35 to 45% narrower than by G₀W₀ in our tests."], "values": {"formation_energy_eV_per_atom": -0.096, "energy_above_hull_meV_per_atom": 299, "cohesive_energy_eV_per_atom": 5.12, "band_gap_eV": 3.54, "gap_is_direct": false, "least_direct_gap_eV": 3.59, "density_g_per_cm3": 1.76, "volume_Å3_per_atom": 10.18, "magnetic_order": "none", "covalent_groups_of_non_metals_per_formula_unit": {"C13H10BrNO2": 1}, "dimensions_of_bonding": 0, "is_polar": false, "nearest_neighbours_Å": {"C–H": 1.08, "C–N": 1.16, "C–O": 1.22, "C–C": 1.38, "C–Br": 1.9}, "neighbours": {"C1": "2 C at 1.39 Å (122° apart) and 1 Br at 1.90 Å", "C2, C3 and C6": "1 H at 1.08 Å and 2 C at 1.38 to 1.39 Å (C–C–C 117 to 120°)", "C4 and C10": "1 O at 1.22 to 1.36 Å and 2 C at 1.38 to 1.51 Å", "C5, C8 and C13": "2 H at 1.09 to 1.10 Å (107 to 108° apart) and 2 C at 1.51 to 1.55 Å (C–C–C 111 to 112°)", "C7": "3 C (1 at 1.38, 1 at 1.39 and 1 at 1.52 Å)", "C9": "1 N at 1.16 Å and 1 C at 1.46 Å (N–C–C 178°)", "C11": "1 H at 1.09 Å, 1 O at 1.45 Å and 2 C at 1.51 and 1.57 Å", "C12": "4 C at 1.46 to 1.57 Å", "H1, H2, H3, H4, H5, H6, H7, H8, H9 and H10": "1 C at 1.08 to 1.10 Å", "O1": "1 C at 1.22 Å", "O2": "2 C at 1.36 and 1.45 Å (108° apart)", "N": "1 C at 1.16 Å", "Br": "1 C at 1.90 Å"}, "lowest_mixture_of_other_formulas": [{"formula": "C", "share_of_atoms": 0.463}, {"formula": "H2O", "space_group": "R-3", "share_of_atoms": 0.222, "formation_energy_eV_per_atom": -1.067, "structure_is_from": "the Materials Project"}, {"formula": "NH4Br", "space_group": "P-43m", "share_of_atoms": 0.222, "formation_energy_eV_per_atom": -0.6, "structure_is_from": "the Materials Project"}, {"formula": "CH4", "space_group": "I-43m", "share_of_atoms": 0.093, "formation_energy_eV_per_atom": -0.258, "structure_is_from": "the Materials Project"}], "energy_above_that_mixture_meV_per_atom": 299}, "structure": {"cell": {"a": 7.498, "b": 8.974, "c": 9.233, "alpha": 84.59, "beta": 74.08, "gamma": 67.02}, "sites": [["C", "2i", 0.0152, 0.4108, 0.201], ["C", "2i", 0.0624, 0.6705, 0.8702], ["C", "2i", 0.0937, 0.4311, 0.7451], ["C", "2i", 0.1439, 0.8278, 0.4098], ["C", "2i", 0.1951, 0.9055, 0.2603], ["C", "2i", 0.2551, 0.5945, 0.8902], ["C", "2i", 0.2832, 0.356, 0.7683], ["C", "2i", 0.31, 0.7576, 0.4885], ["C", "2i", 0.3421, 0.0691, 0.7851], ["C", "2i", 0.3618, 0.4359, 0.8394], ["C", "2i", 0.4129, 0.8241, 0.1778], ["C", "2i", 0.4361, 0.1853, 0.729], ["C", "2i", 0.4593, 0.8408, 0.4412], ["H", "2i", 0.0268, 0.2069, 0.0878], ["H", "2i", 0.0322, 0.3683, 0.69], ["H", "2i", 0.0964, 0.907, 0.192], ["H", "2i", 0.1641, 0.0319, 0.2849], ["H", "2i", 0.2447, 0.767, 0.6101], ["H", "2i", 0.3166, 0.6553, 0.9468], ["H", "2i", 0.3836, 0.6277, 0.4599], ["H", "2i", 0.3778, 0.9702, 0.4654], ["H", "2i", 0.4269, 0.2048, 0.4956], ["H", "2i", 0.4479, 0.8804, 0.069], ["O", "2i", 0.022, 0.1752, 0.5362], ["O", "2i", 0.4505, 0.6572, 0.1474], ["N", "2i", 0.2649, 0.9795, 0.8337], ["Br", "2i", 0.2828, 0.3052, 0.2183]], "relaxed_in": "r²SCAN+rVV10", "before_relaxation": {"source": "a measured one from the Crystallography Open Database", "space_group": "P-1", "cell": {"a": 7.523, "b": 9.166, "c": 9.392, "alpha": 84.65, "beta": 74.43, "gamma": 66.85}, "sites": [["C", "2i", 0.011, 0.4114, 0.1994], ["C", "2i", 0.0685, 0.6676, 0.8689], ["C", "2i", 0.0926, 0.4339, 0.7496], ["C", "2i", 0.149, 0.8238, 0.4086], ["C", "2i", 0.196, 0.901, 0.2621], ["C", "2i", 0.2601, 0.5914, 0.8885], ["C", "2i", 0.2827, 0.3582, 0.7708], ["C", "2i", 0.3173, 0.755, 0.4843], ["C", "2i", 0.3416, 0.0739, 0.7882], ["C", "2i", 0.3642, 0.4347, 0.8391], ["C", "2i", 0.4121, 0.8211, 0.1782], ["C", "2i", 0.4344, 0.1904, 0.7323], ["C", "2i", 0.4653, 0.8366, 0.4355], ["H", "2i", 0.0085, 0.2259, 0.0976], ["H", "2i", 0.0362, 0.382, 0.7024], ["H", "2i", 0.109, 0.8965, 0.2014], ["H", "2i", 0.1663, 0.0141, 0.2792], ["H", "2i", 0.2615, 0.7674, 0.5927], ["H", "2i", 0.3178, 0.644, 0.9337], ["H", "2i", 0.388, 0.6401, 0.4608], ["H", "2i", 0.3945, 0.9518, 0.4573], ["H", "2i", 0.4311, 0.2063, 0.5085], ["H", "2i", 0.4386, 0.877, 0.083], ["O", "2i", 0.0152, 0.1794, 0.538], ["O", "2i", 0.4476, 0.6574, 0.1484], ["N", "2i", 0.2686, 0.9857, 0.8346], ["Br", "2i", 0.278, 0.3036, 0.2177]]}}, "measured": ["Measured at 150 K: a = 7.523 Å, b = 9.166 Å, c = 9.392 Å, α = 84.65°, β = 74.43° and γ = 66.85° (Hamilton et al., Journal of the Chemical Society, Perkin Transactions 1, 2002; COD 7204316). The relaxed volume is 4.1% smaller. In the measured cell, the relaxed fractional coordinates put every atom but H within 0.08 Å of its measured place, and every H within 0.20 Å. A measured place of H is often rough, above all where it was found with X-rays, which hardly see H and put it too near the atom that it is bonded to."], "notes_on_the_results": {"notes": ["DFT reaches this structure both by itself and after a learned potential has taken the relaxation's first steps. No distortion of lower symmetry was looked for, except any that an order of spins or orbitals brings, so the crystal may be unstable against one.", "The strongest bonds, judged by their lengths, form separate C₁₃H₁₀O₂NBr groups, and the shortest contact between those is H–H at 2.33 Å. Between atoms other than H it is C–O at 3.13 Å.", "No moments survive from a start with parallel spins.", "The band gap is indirect, from the zone-boundary point k = (0, 0.5, −0.5) to the zone-boundary point k = (0.5, 0, 0). The least direct gap lies at the zone-boundary point k = (0, 0.5, −0.5). Here k is in the reciprocal axes of the conventional cell."]}, "run_times": {"relaxation_and_ground_state": ["The learned potential PET-MAD, first guess at the structure, which DFT may not use (54 atoms): 51 s on 4 vCPUs (AMD EPYC).", "r²SCAN+rVV10 single point, 2 runs (54 atoms, spin-polarised): 18 s (18 k-points) and 27 s (3×3×3 k-mesh) on 16 vCPUs (Intel Xeon).", "r²SCAN+rVV10 relaxation, 4 runs (54 atoms): from 16 s (3×3×3 k-mesh, 2 steps) to 43 s (18 k-points, 15 steps) on 16 vCPUs (Intel Xeon), summing to 1.9 min.", "r²SCAN+rVV10 single point with band energies, 2 runs (54 atoms, 3×3×3 k-mesh): 34 s (bands at 66 k-points) and 46 s (bands at 106 k-points) on 16 vCPUs (Intel Xeon).", "Together these used 67 vCPU-minutes."]}}